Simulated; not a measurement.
{"material": "amorphous SiO₂ on monolayer MoS₂", "family": "amorphous insulators on monolayer channels", "design": {"channel": "MoS2", "host": "Si", "guest": null, "share": 0.4, "nitrogen": 0}, "what": "one periodic stack of amorphous SiO₂ and monolayer MoS₂, with two interfaces", "formula": "Mo12H8O88S24Si42", "method": "A stack is periodic, with one perfect trigonal prismatic sheet of 12 formula units between the two faces of a film of the insulator. The film was melted and quenched alone by the learned potential PET-MAD, with every mass set to 25 u, and four hydrogens on each face, which extra anions balance (two H₂O in an oxide). Restraints kept it within 21 Å, the anions apart, and each hydrogen on an anion near its face. That potential, with D3's dispersion, laid the sheet on the film and set the stack's height. Then r²SCAN+rVV10 relaxed its atoms for up to about eight steps at Γ, and r²SCAN at one other k-point lined up the sheet and the film's middle by the potentials at their atoms. The insulator's edges are medians over 6 cells of the glass alone, which PET-MAD quenched and r²SCAN relaxed. They are from PBE0 with 1/ε∞ of exact exchange, in one snapshot of PET-MAD's zero-point and 300 K vibrations. The sheet is cut from the 2H crystal, as r²SCAN+rVV10 relaxes that. Its edges are the free sheet's in HSE06, each moved as spin–orbit coupling moves r²SCAN's. The code is our DFT code, but for the crystal, the spin–orbit shifts and the glass's ε∞, which are VASP's.", "check_against_measurements": {"summary": "This method failed its check, against 20 barriers for holes by photoemission on MoS₂ and WS₂ of one or more layers. A change of insulator was 1.31 eV off (root mean square), where 0.5 was allowed and predicting no change gives 1.28. The values were 1.0 eV off, and the worst, one each of TiO₂ and ZnO, 2.5 eV. Three changes of channel on silica were 0.95 eV off, against 0.57. Six conduction edges by internal photoemission were from 0.4 eV too low to 1.4 eV too high. These figures are from before hydrogen was tethered to the anions in the melt. The channel's gap, which the barrier for electrons subtracts, is unchecked, as are the density, the permittivity and the bonds.", "properties": {}}, "caveats": ["The barriers rest on the dipoles of the film's faces, which the potential and the assumed amount of hydrogen set, and the standard errors leave that out. The potential feels no long-range field, and nothing keeps a film unpolarised. So a stack's barriers are for the film's middle, between faces whose own can differ by 2 eV. An insulator that is grown on a sheet may meet it quite differently, and its screening of the sheet's gap isn't included.", "A stack has a gap if r²SCAN gives it over 0.3 eV at its one k-point. The others are averaged in, and the mean is unsound if they are the majority.", "By our own rule, a cell is partly crystallised if its cations' strongest Bragg peak is over half a perfect crystal's. Glassy ones have 0.15 to 0.4 of it, and some lie between.", "The hybrid's gaps of these glasses can miss those of real films by about 2 eV either way. Silica's is 9.9 eV against a measured 8.9 (Afanas'ev and Stesmans, 2000).", "The quick quench leaves defects in some films, such as molecules of water, or silicon with under four anions."], "against_photoemission": "In this design's mean, the insulator's conduction edge over the channel's valence edge is 1.62 eV above one group's measured value. In this design's estimate for four sheets, against channels of more than one layer, the insulator's conduction edge over the channel's valence edge is 1.18 eV above one group's measured value.", "this_stack": {"electron_barrier_ev": null, "hole_barrier_ev": 4.379, "r2scan_gap_at_one_k_point_ev": 1.828}, "mean_of_all_stacks": {"electron_barrier_ev": null, "hole_barrier_ev": 4.207, "percent_with_a_gap": 75.0}, "partly_crystallised": false, "strongest_bragg_peak_of_the_cations": 0.222, "closest_pair_across_without_hydrogen": {"atoms": "S–O", "angstrom": 3.01}, "hydrogens_on_no_anion": 0, "quench_ps": 13.8, "structure_from_learned_potential": {"lattice_angstrom": [[11.0, 0.0, 0.0], [-5.5, 9.526, 0.0], [0.0, 0.0, 28.051]], "sites_fractional": [["Mo", 0.1684, 0.6638, 0.0537], ["S", 0.835, 0.33, 0.9983], ["S", 0.8354, 0.3311, 0.1092], ["Mo", 0.3354, 0.9969, 0.0539], ["S", 0.0018, 0.6639, 0.9982], ["S", 0.0015, 0.6645, 0.1087], ["Mo", 0.1681, 0.1634, 0.0532], ["S", 0.8349, 0.8309, 0.998], ["S", 0.8347, 0.8302, 0.109], ["Mo", 0.3353, 0.497, 0.0531], ["S", 0.0009, 0.1634, 0.9982], ["S", 0.0016, 0.1636, 0.1089], ["Mo", 0.502, 0.831, 0.054], ["S", 0.168, 0.4972, 0.9982], ["S", 0.169, 0.4975, 0.1087], ["Mo", 0.5026, 0.3302, 0.0526], ["S", 0.169, 0.9969, 0.9982], ["S", 0.168, 0.9974, 0.1089], ["Mo", 0.6685, 0.6635, 0.0533], ["S", 0.3349, 0.3302, 0.9976], ["S", 0.3374, 0.3304, 0.1075], ["Mo", 0.835, 0.997, 0.0538], ["S", 0.502, 0.6649, 0.9982], ["S", 0.5016, 0.6633, 0.1089], ["Mo", 0.6689, 0.1637, 0.0539], ["S", 0.3346, 0.8298, 0.9989], ["S", 0.3349, 0.8307, 0.1095], ["Mo", 0.8345, 0.4967, 0.0535], ["S", 0.5022, 0.1623, 0.9981], ["S", 0.5023, 0.1652, 0.1088], ["Mo", 0.0013, 0.8306, 0.0534], ["S", 0.669, 0.4974, 0.9977], ["S", 0.6672, 0.4961, 0.1084], ["Mo", 0.0015, 0.3301, 0.0537], ["S", 0.6692, 0.9973, 0.9987], ["S", 0.6691, 0.9978, 0.1093], ["O", 0.53, 0.5821, 0.6557], ["O", 0.9577, 0.9734, 0.7375], ["Si", 0.5353, 0.9813, 0.8491], ["O", 0.7983, 0.378, 0.2569], ["Si", 0.4761, 0.4188, 0.5015], ["O", 0.6501, 0.1684, 0.7656], ["O", 0.2451, 0.3759, 0.36], ["O", 0.2863, 0.4447, 0.6997], ["O", 0.0273, 0.697, 0.6629], ["O", 0.4676, 0.3689, 0.7135], ["Si", 0.9116, 0.5363, 0.2401], ["O", 0.8082, 0.1449, 0.2694], ["O", 0.3426, 0.8168, 0.4562], ["O", 0.4358, 0.0808, 0.4839], ["Si", 0.5341, 0.3948, 0.4077], ["Si", 0.0927, 0.0603, 0.7034], ["O", 0.961, 0.4724, 0.6077], ["O", 0.7579, 0.8304, 0.4467], ["Si", 0.7185, 0.033, 0.6538], ["O", 0.4643, 0.339, 0.356], ["O", 0.142, 0.8812, 0.8054], ["Si", 0.8201, 0.8472, 0.5608], ["O", 0.0582, 0.1522, 0.6664], ["Si", 0.2182, 0.9775, 0.3575], ["O", 0.9183, 0.9422, 0.6042], ["O", 0.4379, 0.7055, 0.598], ["O", 0.4141, 0.3662, 0.4477], ["Si", 0.409, 0.4286, 0.6724], ["O", 0.2015, 0.6133, 0.6523], ["O", 0.0312, 0.5343, 0.2068], ["O", 0.2053, 0.3407, 0.1983], ["O", 0.6012, 0.7525, 0.3233], ["O", 0.9744, 0.3735, 0.5213], ["Si", 0.1473, 0.8486, 0.6427], ["O", 0.3094, 0.8883, 0.6522], ["Si", 0.4882, 0.124, 0.7741], ["Si", 0.6226, 0.6699, 0.4458], ["Si", 0.823, 0.9908, 0.7471], ["O", 0.8618, 0.9855, 0.3304], ["O", 0.7125, 0.2235, 0.4952], ["O", 0.9772, 0.6195, 0.5283], ["Si", 0.577, 0.2325, 0.48], ["O", 0.2779, 0.9839, 0.41], ["Si", 0.9812, 0.1072, 0.6149], ["Si", 0.7596, 0.9662, 0.4739], ["O", 0.1915, 0.6168, 0.5567], ["Si", 0.4494, 0.0133, 0.2805], ["O", 0.917, 0.8123, 0.5275], ["O", 0.6044, 0.3036, 0.4264], ["O", 0.4732, 0.8602, 0.3739], ["O", 0.3312, 0.6293, 0.3211], ["Si", 0.4702, 0.7806, 0.3251], ["Si", 0.9907, 0.7093, 0.8235], ["O", 0.4523, 0.2422, 0.7914], ["Si", 0.2586, 0.3226, 0.585], ["O", 0.896, 0.5622, 0.3737], ["O", 0.1325, 0.4003, 0.2813], ["O", 0.4123, 0.0622, 0.7235], ["O", 0.2277, 0.4411, 0.6029], ["O", 0.6857, 0.8378, 0.7511], ["O", 0.425, 0.0127, 0.8188], ["O", 0.3103, 0.378, 0.787], ["Si", 0.0328, 0.553, 0.658], ["Si", 0.3037, 0.9405, 0.4621], ["O", 0.9657, 0.457, 0.705], ["O", 0.8928, 0.3521, 0.7965], ["Si", 0.0208, 0.5137, 0.5529], ["O", 0.4278, 0.6367, 0.7656], ["Si", 0.9261, 0.4316, 0.3786], ["O", 0.8789, 0.1318, 0.4671], ["O", 0.6143, 0.9543, 0.4556], ["O", 0.1051, 0.1879, 0.5757], ["O", 0.639, 0.5658, 0.408], ["Si", 0.7642, 0.8235, 0.3093], ["O", 0.9865, 0.6363, 0.2863], ["Si", 0.2896, 0.4904, 0.7554], ["O", 0.4102, 0.0247, 0.2256], ["Si", 0.9427, 0.6867, 0.3344], ["O", 0.797, 0.0741, 0.7044], ["O", 0.3466, 0.3727, 0.5366], ["O", 0.1256, 0.8474, 0.5856], ["O", 0.8135, 0.7126, 0.3216], ["Si", 0.0001, 0.4808, 0.7624], ["O", 0.4771, 0.8815, 0.2822], ["O", 0.5611, 0.3393, 0.5164], ["Si", 0.1703, 0.2928, 0.2531], ["O", 0.6874, 0.1283, 0.8518], ["O", 0.3025, 0.2948, 0.28], ["O", 0.4663, 0.8618, 0.7235], ["Si", 0.2004, 0.4773, 0.3325], ["O", 0.6591, 0.8662, 0.647], ["Si", 0.4774, 0.8275, 0.43], ["O", 0.8428, 0.1271, 0.6154], ["Si", 0.2717, 0.6028, 0.6028], ["O", 0.8737, 0.744, 0.8304], ["O", 0.8259, 0.5944, 0.2095], ["O", 0.1646, 0.8786, 0.4941], ["O", 0.5845, 0.5875, 0.497], ["Si", 0.7758, 0.1899, 0.8018], ["Si", 0.578, 0.7158, 0.6215], ["Si", 0.88, 0.0496, 0.2756], ["O", 0.5828, 0.0538, 0.6549], ["O", 0.845, 0.0922, 0.7921], ["O", 0.4857, 0.6848, 0.433], ["Si", 0.3046, 0.279, 0.3381], ["O", 0.1525, 0.4958, 0.7697], ["O", 0.1272, 0.9623, 0.6712], ["O", 0.2032, 0.1164, 0.3518], ["O", 0.5873, 0.157, 0.2972], ["Si", 0.8716, 0.2751, 0.4786], ["O", 0.3519, 0.3144, 0.6288], ["O", 0.2206, 0.1514, 0.7387], ["O", 0.5391, 0.8622, 0.8174], ["O", 0.8253, 0.3035, 0.3437], ["O", 0.7948, 0.8873, 0.2537], ["Si", 0.0496, 0.7892, 0.5345], ["O", 0.7624, 0.933, 0.53], ["Si", 0.7555, 0.2468, 0.292], ["Si", 0.3623, 0.286, 0.7578], ["O", 0.686, 0.7113, 0.5835], ["O", 0.0884, 0.4946, 0.3632], ["O", 0.0368, 0.136, 0.2544], ["O", 0.3226, 0.9828, 0.3163], ["Si", 0.4422, 0.9642, 0.6875], ["O", 0.0592, 0.6657, 0.8677], ["O", 0.0001, 0.6205, 0.7783], ["O", 0.9097, 0.3731, 0.4319], ["O", 0.07, 0.8341, 0.3526], ["Si", 0.5286, 0.8012, 0.764], ["O", 0.4773, 0.9244, 0.9017], ["H", 0.2996, 0.4095, 0.1896], ["H", 0.4187, 0.1125, 0.216], ["H", 0.8509, 0.6911, 0.2131], ["H", 0.0852, 0.4974, 0.2215], ["H", 0.2409, 0.9199, 0.8153], ["H", 0.1125, 0.9505, 0.8078], ["H", 0.0296, 0.6799, 0.8985], ["H", 0.4983, 0.9953, 0.9255]]}, "structure_after_r2scan": {"lattice_angstrom": [[11.0, 0.0, 0.0], [-5.5, 9.526, 0.0], [0.0, 0.0, 28.051]], "sites_fractional": [["Mo", 0.1682, 0.661, 0.053], ["S", 0.8356, 0.3276, 0.9972], ["S", 0.8357, 0.3286, 0.1086], ["Mo", 0.3348, 0.9941, 0.0531], ["S", 0.0022, 0.6616, 0.9969], ["S", 0.0015, 0.6616, 0.1081], ["Mo", 0.1686, 0.1612, 0.0526], ["S", 0.8355, 0.8284, 0.997], ["S", 0.8351, 0.827, 0.1085], ["Mo", 0.3356, 0.4952, 0.0522], ["S", 0.0017, 0.1612, 0.9971], ["S", 0.0021, 0.1609, 0.1085], ["Mo", 0.5018, 0.8279, 0.0531], ["S", 0.168, 0.4946, 0.997], ["S", 0.1694, 0.4951, 0.1082], ["Mo", 0.5032, 0.3282, 0.0516], ["S", 0.169, 0.9946, 0.997], ["S", 0.1682, 0.9948, 0.1085], ["Mo", 0.6686, 0.6611, 0.0524], ["S", 0.335, 0.328, 0.9965], ["S", 0.3381, 0.3287, 0.107], ["Mo", 0.8356, 0.9945, 0.053], ["S", 0.5022, 0.6625, 0.9968], ["S", 0.502, 0.6607, 0.1083], ["Mo", 0.6694, 0.1613, 0.053], ["S", 0.3341, 0.8268, 0.9979], ["S", 0.3348, 0.8275, 0.1089], ["Mo", 0.8352, 0.4947, 0.0525], ["S", 0.5023, 0.1593, 0.9969], ["S", 0.5023, 0.1622, 0.1082], ["Mo", 0.002, 0.8282, 0.0526], ["S", 0.6697, 0.4955, 0.9963], ["S", 0.6678, 0.4938, 0.1078], ["Mo", 0.0022, 0.3279, 0.0529], ["S", 0.6694, 0.9945, 0.9976], ["S", 0.669, 0.9946, 0.1088], ["O", 0.5381, 0.5871, 0.6583], ["O", 0.9612, 0.9735, 0.737], ["Si", 0.5411, 0.9841, 0.8492], ["O", 0.7944, 0.3788, 0.2579], ["Si", 0.4725, 0.4209, 0.502], ["O", 0.6572, 0.1742, 0.7653], ["O", 0.2408, 0.3758, 0.3594], ["O", 0.2905, 0.4474, 0.6996], ["O", 0.0322, 0.7007, 0.6646], ["O", 0.4702, 0.3685, 0.7136], ["Si", 0.9084, 0.5364, 0.2407], ["O", 0.8013, 0.1445, 0.272], ["O", 0.3395, 0.816, 0.4553], ["O", 0.4327, 0.0795, 0.484], ["Si", 0.5301, 0.396, 0.4081], ["Si", 0.0977, 0.0628, 0.7037], ["O", 0.9599, 0.4757, 0.6089], ["O", 0.7567, 0.8316, 0.4481], ["Si", 0.7207, 0.0348, 0.6527], ["O", 0.4599, 0.3391, 0.3566], ["O", 0.1541, 0.8883, 0.802], ["Si", 0.821, 0.8477, 0.5623], ["O", 0.0632, 0.1552, 0.6669], ["Si", 0.2121, 0.9761, 0.3579], ["O", 0.9169, 0.9397, 0.6067], ["O", 0.4336, 0.6897, 0.5973], ["O", 0.4106, 0.3686, 0.4482], ["Si", 0.4146, 0.4324, 0.673], ["O", 0.2022, 0.6133, 0.6527], ["O", 0.0298, 0.5369, 0.208], ["O", 0.1941, 0.3295, 0.198], ["O", 0.5915, 0.7457, 0.3224], ["O", 0.9699, 0.3735, 0.5222], ["Si", 0.1524, 0.8507, 0.6435], ["O", 0.3144, 0.8897, 0.6528], ["Si", 0.4951, 0.129, 0.7739], ["Si", 0.6214, 0.6712, 0.4463], ["Si", 0.8268, 0.9914, 0.7466], ["O", 0.8493, 0.9804, 0.3328], ["O", 0.708, 0.2248, 0.4965], ["O", 0.9755, 0.6204, 0.5294], ["Si", 0.572, 0.2326, 0.4808], ["O", 0.2726, 0.9838, 0.4104], ["Si", 0.9844, 0.1064, 0.6157], ["Si", 0.758, 0.9666, 0.4757], ["O", 0.1894, 0.6146, 0.5571], ["Si", 0.439, 0.0093, 0.2798], ["O", 0.9198, 0.8166, 0.5287], ["O", 0.5997, 0.3044, 0.4273], ["O", 0.4805, 0.8668, 0.3747], ["O", 0.3215, 0.6334, 0.3252], ["Si", 0.4655, 0.781, 0.326], ["Si", 0.0062, 0.7199, 0.823], ["O", 0.4574, 0.2453, 0.7918], ["Si", 0.2568, 0.3228, 0.5854], ["O", 0.8901, 0.5616, 0.3746], ["O", 0.1356, 0.4061, 0.2798], ["O", 0.4186, 0.0678, 0.7234], ["O", 0.2099, 0.43, 0.6035], ["O", 0.69, 0.8384, 0.7511], ["O", 0.4327, 0.0168, 0.8181], ["O", 0.3159, 0.3821, 0.787], ["Si", 0.0339, 0.5548, 0.659], ["Si", 0.3011, 0.9397, 0.4619], ["O", 0.967, 0.458, 0.7059], ["O", 0.8981, 0.3562, 0.7976], ["Si", 0.0183, 0.5139, 0.5538], ["O", 0.4314, 0.6401, 0.765], ["Si", 0.9153, 0.4279, 0.3791], ["O", 0.8752, 0.1328, 0.4685], ["O", 0.6109, 0.9525, 0.4586], ["O", 0.1088, 0.1803, 0.5761], ["O", 0.6365, 0.5667, 0.4084], ["Si", 0.7558, 0.8202, 0.3096], ["O", 0.9818, 0.6358, 0.2873], ["Si", 0.2938, 0.4933, 0.7553], ["O", 0.389, 0.0147, 0.226], ["Si", 0.9366, 0.6858, 0.335], ["O", 0.7992, 0.0717, 0.7032], ["O", 0.3441, 0.3811, 0.537], ["O", 0.1279, 0.8474, 0.5865], ["O", 0.8071, 0.7111, 0.3221], ["Si", 0.0044, 0.484, 0.7631], ["O", 0.471, 0.8801, 0.2828], ["O", 0.5527, 0.3369, 0.5173], ["Si", 0.1667, 0.291, 0.2535], ["O", 0.6936, 0.1304, 0.8516], ["O", 0.2997, 0.2938, 0.2801], ["O", 0.4732, 0.8672, 0.7235], ["Si", 0.1942, 0.4765, 0.3323], ["O", 0.654, 0.8674, 0.6444], ["Si", 0.4774, 0.8289, 0.4306], ["O", 0.8475, 0.1291, 0.6149], ["Si", 0.2667, 0.5953, 0.6031], ["O", 0.8907, 0.7558, 0.8316], ["O", 0.8191, 0.5907, 0.2107], ["O", 0.1638, 0.8776, 0.4948], ["O", 0.5836, 0.5888, 0.4974], ["Si", 0.7816, 0.1934, 0.8019], ["Si", 0.5782, 0.7136, 0.6215], ["Si", 0.8725, 0.049, 0.2784], ["O", 0.5876, 0.0599, 0.6548], ["O", 0.8502, 0.0959, 0.7908], ["O", 0.4846, 0.6857, 0.4332], ["Si", 0.3007, 0.2787, 0.3379], ["O", 0.1561, 0.4971, 0.7696], ["O", 0.1353, 0.9678, 0.6711], ["O", 0.1993, 0.1163, 0.3522], ["O", 0.5767, 0.1562, 0.2943], ["Si", 0.8667, 0.2755, 0.4796], ["O", 0.3577, 0.3236, 0.628], ["O", 0.2234, 0.1533, 0.74], ["O", 0.5444, 0.8648, 0.8173], ["O", 0.807, 0.2995, 0.3455], ["O", 0.7889, 0.8889, 0.2549], ["Si", 0.0504, 0.7902, 0.5355], ["O", 0.7636, 0.9344, 0.5318], ["Si", 0.7456, 0.246, 0.2925], ["Si", 0.3665, 0.2883, 0.7584], ["O", 0.687, 0.7095, 0.5838], ["O", 0.0745, 0.4832, 0.362], ["O", 0.0313, 0.1364, 0.2597], ["O", 0.3153, 0.9774, 0.3172], ["Si", 0.4479, 0.969, 0.6876], ["O", 0.0862, 0.6824, 0.8649], ["O", 0.0072, 0.6252, 0.7781], ["O", 0.9028, 0.3725, 0.4328], ["O", 0.063, 0.8336, 0.3536], ["Si", 0.5335, 0.8042, 0.764], ["O", 0.4795, 0.9264, 0.9011], ["H", 0.2869, 0.375, 0.1846], ["H", 0.4337, 0.1019, 0.2089], ["H", 0.8593, 0.6892, 0.2042], ["H", 0.0881, 0.5051, 0.2229], ["H", 0.2507, 0.9267, 0.8143], ["H", 0.1243, 0.9576, 0.8037], ["H", 0.0699, 0.7019, 0.8969], ["H", 0.5013, 0.9947, 0.926]]}, "definitions": "The barrier for holes is the channel's valence edge less the insulator's, and that for electrons is the insulator's conduction edge less the channel's. By our own rule, the glass's valence edge passes over one filled level for every 20 anions, which in oxides usually puts it 0.2 to 0.7 eV under the highest, and with nitrogen can put it further. Its conduction edge passes over up to as many empty levels that are spread over fewer than ten atoms.", "notes_on_the_results": {"why_null": "The main method's barriers for electrons are left null, as their mean misses the measurements on this pair by over 1 eV. So are any other method's that miss by as much, and any estimate that is made from them. Those for holes share the same line-up and weren't compared, so they're doubtful too."}, "run_times": ["r²SCAN and HSE06 on the channel in our DFT code, 2 runs (3 to 12 atoms): 8 to 30 s each on 16 vCPUs (AMD EPYC, Intel Xeon).", "melt, quench and vibrations of the glass with PET-MAD, 6 runs (117 atoms): 2,438 to 2,602 s each on 4 vCPUs (AMD EPYC).", "r²SCAN relaxation of the glass in our DFT code, 6 runs (117 atoms): 114 to 294 s each on 16 vCPUs (AMD EPYC, Intel Xeon).", "levels of the glass in our DFT code, once with HSE06 and twice with dielectric-dependent PBE0, 6 runs (117 atoms): 205 to 374 s each on 16 vCPUs (AMD EPYC, Intel Xeon).", "melt and quench of the film with PET-MAD, 16 runs (138 atoms): 1,742 to 2,291 s each on 4 vCPUs (AMD EPYC).", "relaxation of the sheet on the film with PET-MAD and D3, 16 runs (174 atoms): 276 to 835 s each on 4 vCPUs (AMD EPYC).", "r²SCAN+rVV10 relaxation of the stack in our DFT code, 16 runs (174 atoms): 51 to 294 s each on 16 vCPUs (AMD EPYC, Intel Xeon)."]}